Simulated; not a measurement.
{"series": "Capture at the (-4/-5) level of defects on a site of Zr in monoclinic ZrO₂", "what_changes": "the atom that is put in", "about": "These values are gathered from the members' own records, and the series may have further members that aren't given here. A pair of members is compared in the methods that have both. The methods disagree on it if two put it in opposite orders, each by more than any stated margin, and it's otherwise too close to tell if one is within that margin. Signs are counted likewise. A percentage is null where the mean size is within the margin. Agreement between methods doesn't show that they're right.", "quantities": [{"quantity": "the level above the valence band, in eV", "methods_and_checks": ["DFT, in supercells of 120 to 224 sites, with the screened hybrid HSE06, r²SCAN with 1/ε∞ of exact exchange (DD-r²SCAN), the middle-range hybrid HISS and plain r²SCAN. Each has its own band edges and its own curves, along the line between the two charges' minima. A small v is a vacancy. HSE06's levels passed their lab check, missing 55 measured ones, mostly in Si, Ge and GaN, by 0.13 eV on average (10% of the gap), while HISS's and r²SCAN's failed it. HSE06's differences within a host missed by 0.14 eV, nearly their own mean size, its only three in oxides were about 0.4 eV too shallow, and no gate oxide or silicon nitride was checked."], "members": [{"member": "Tc_Zr", "note": "-4 is never the stable charge.", "HSE06": 4.82, "DD-r²SCAN": 5.31, "HISS": 5.69, "r²SCAN": 3.97}, {"member": "Re_Zr", "note": "-4 is never the stable charge.", "HSE06": 4.82, "DD-r²SCAN": 5.31, "HISS": 5.66, "r²SCAN": 4.05}, {"member": "Ir_Zr", "note": "-4 is never the stable charge. Its own record has further notes. In Ir_Zr(-4), Ir has left its site. In Ir_Zr(-5), Ir has left its site.", "HSE06": 4.37, "DD-r²SCAN": 4.83, "HISS": 5.22, "r²SCAN": 3.55}, {"member": "Au_Zr", "note": "-4 is never the stable charge. Its own record has further notes. In Au_Zr(-4), Au has left its site. In Au_Zr(-5), Au has left its site.", "HSE06": 4.04, "DD-r²SCAN": 4.42, "HISS": 4.76, "r²SCAN": 3.19}], "agreement": {"margin": 0.03, "all methods": {"on_each_member's_sign": {"agree": 4, "disagree": 0}, "on_each_pair's_order": {"agree": 5, "disagree": 0, "too_close_to_tell": 1}}, "DD-r²SCAN against HSE06": {"on_each_member's_sign": {"agree": 4, "disagree": 0}, "on_each_pair's_order": {"agree": 5, "disagree": 0, "too_close_to_tell": 1}, "mean_difference": 0.455, "mean_absolute_difference_as_percent_of_the_mean_size": 10.1, "mean_absolute_difference_in_changes_between_members_as_percent_of_their_mean_size": 12.9}, "HISS against HSE06": {"on_each_member's_sign": {"agree": 4, "disagree": 0}, "on_each_pair's_order": {"agree": 5, "disagree": 0, "too_close_to_tell": 1}, "mean_difference": 0.82, "mean_absolute_difference_as_percent_of_the_mean_size": 18.2, "mean_absolute_difference_in_changes_between_members_as_percent_of_their_mean_size": 16.5}, "r²SCAN against HSE06": {"on_each_member's_sign": {"agree": 4, "disagree": 0}, "on_each_pair's_order": {"agree": 5, "disagree": 0, "too_close_to_tell": 1}, "mean_difference": -0.823, "mean_absolute_difference_as_percent_of_the_mean_size": 18.2, "mean_absolute_difference_in_changes_between_members_as_percent_of_their_mean_size": 9.7}}}, {"quantity": "the mean of the two charges' relaxation energies, in eV", "methods_and_checks": ["DFT, in supercells of 120 to 224 sites, with the screened hybrid HSE06, r²SCAN with 1/ε∞ of exact exchange (DD-r²SCAN), the middle-range hybrid HISS and plain r²SCAN. Each has its own band edges and its own curves, along the line between the two charges' minima. A small v is a vacancy. These missed their lab check: 20 in HSE06, mostly in GaN, were too large by 0.17 eV on average (53% of their mean), as an offset and not a factor, though changes within a host were good to 28%."], "members": [{"member": "Tc_Zr", "note": "-4 is never the stable charge.", "HSE06": 0.79, "DD-r²SCAN": 0.82, "HISS": 0.88, "r²SCAN": 0.68}, {"member": "Re_Zr", "note": "-4 is never the stable charge.", "HSE06": 0.74, "DD-r²SCAN": 0.76, "HISS": 0.81, "r²SCAN": 0.64}, {"member": "Ir_Zr", "note": "-4 is never the stable charge. Its own record has further notes. In Ir_Zr(-4), Ir has left its site. In Ir_Zr(-5), Ir has left its site.", "HSE06": 1.03, "DD-r²SCAN": 1.05, "HISS": 1.07, "r²SCAN": 0.95}, {"member": "Au_Zr", "note": "-4 is never the stable charge. Its own record has further notes. In Au_Zr(-4), Au has left its site. In Au_Zr(-5), Au has left its site.", "HSE06": 1.33, "DD-r²SCAN": 1.32, "HISS": 1.4, "r²SCAN": 1.2}], "agreement": {"margin": 0.03, "all methods": {"on_each_member's_sign": {"agree": 4, "disagree": 0}, "on_each_pair's_order": {"agree": 6, "disagree": 0}}, "DD-r²SCAN against HSE06": {"on_each_member's_sign": {"agree": 4, "disagree": 0}, "on_each_pair's_order": {"agree": 6, "disagree": 0}, "mean_difference": 0.015, "mean_absolute_difference_as_percent_of_the_mean_size": 2.1, "mean_absolute_difference_in_changes_between_members_as_percent_of_their_mean_size": 6.0}, "HISS against HSE06": {"on_each_member's_sign": {"agree": 4, "disagree": 0}, "on_each_pair's_order": {"agree": 6, "disagree": 0}, "mean_difference": 0.0675, "mean_absolute_difference_as_percent_of_the_mean_size": 6.9, "mean_absolute_difference_in_changes_between_members_as_percent_of_their_mean_size": 7.5}, "r²SCAN against HSE06": {"on_each_member's_sign": {"agree": 4, "disagree": 0}, "on_each_pair's_order": {"agree": 6, "disagree": 0}, "mean_difference": -0.105, "mean_absolute_difference_as_percent_of_the_mean_size": 10.8, "mean_absolute_difference_in_changes_between_members_as_percent_of_their_mean_size": 8.0}}}, {"quantity": "the classical barrier to capturing an electron, in eV, where the level is in the gap and the curves give one under 2.5", "methods_and_checks": ["DFT, in supercells of 120 to 224 sites, with the screened hybrid HSE06, r²SCAN with 1/ε∞ of exact exchange (DD-r²SCAN), the middle-range hybrid HISS and plain r²SCAN. Each has its own band edges and its own curves, along the line between the two charges' minima. A small v is a vacancy. These missed their lab check: half of 16 in HSE06 were 0.12 to 2.3 eV where the measured activation energy is under 0.09, so a high one doesn't show that the real capture is slow."], "members": [{"member": "Tc_Zr", "note": "-4 is never the stable charge.", "HSE06": 0.03, "DD-r²SCAN": 0.0, "HISS": 0.05, "r²SCAN": 0.09}, {"member": "Re_Zr", "note": "-4 is never the stable charge.", "HSE06": 0.02, "DD-r²SCAN": 0.0, "HISS": 0.03}, {"member": "Ir_Zr", "note": "-4 is never the stable charge. Its own record has further notes. In Ir_Zr(-4), Ir has left its site. In Ir_Zr(-5), Ir has left its site.", "HSE06": 0.0, "DD-r²SCAN": 0.01, "HISS": 0.0, "r²SCAN": 0.03}, {"member": "Au_Zr", "note": "-4 is never the stable charge. Its own record has further notes. In Au_Zr(-4), Au has left its site. In Au_Zr(-5), Au has left its site. DD-r²SCAN's rests on an extended curve.", "HSE06": 0.01, "DD-r²SCAN": 0.0, "HISS": 0.0, "r²SCAN": 0.03}]}, {"quantity": "the classical barrier to capturing a hole, in eV, where the level is in the gap and the curves give one under 2.5", "methods_and_checks": ["DFT, in supercells of 120 to 224 sites, with the screened hybrid HSE06, r²SCAN with 1/ε∞ of exact exchange (DD-r²SCAN), the middle-range hybrid HISS and plain r²SCAN. Each has its own band edges and its own curves, along the line between the two charges' minima. A small v is a vacancy. These missed their lab check: half of 16 in HSE06 were 0.12 to 2.3 eV where the measured activation energy is under 0.09, so a high one doesn't show that the real capture is slow."], "members": [{"member": "Tc_Zr", "note": "-4 is never the stable charge. HSE06's is over 2.5."}, {"member": "Re_Zr", "note": "-4 is never the stable charge. HSE06's is over 2.5."}, {"member": "Ir_Zr", "note": "-4 is never the stable charge. Its own record has further notes. In Ir_Zr(-4), Ir has left its site. In Ir_Zr(-5), Ir has left its site. HSE06's is over 2.5. r²SCAN's rests on an extended curve."}, {"member": "Au_Zr", "note": "-4 is never the stable charge. Its own record has further notes. In Au_Zr(-4), Au has left its site. In Au_Zr(-5), Au has left its site. HSE06's is over 2.5."}]}]}